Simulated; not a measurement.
{"material": "amorphous Hf₄₆Zr₃₆Al₁₈ oxynitride with 13% N", "family": "amorphous high-κ oxides", "design": {"base": "Hf", "second": "Zr", "second_percent": 36, "third": "Al", "third_percent": 18, "fourth": null, "fourth_percent": 0, "nitrogen": 13}, "nominal_atomic_percent": {"Al": 6.44, "Hf": 16.47, "N": 8.35, "O": 55.86, "Zr": 12.89}, "method": "One cell of this glass, which learned potentials quenched from the melt and DFT then relaxed. One cell's values scatter about the glass's. Springs kept the hot anions from pairing. So fast a quench leaves more disorder than a real glass has, and the composition may really crystallise or unmix. VASP then calculated the cells in r²SCAN+rVV10 at one k-point, without spin. A cell counts as relaxed if no force is over 0.15 eV/Å. A learned potential proposes how the ions follow a strain or a field, and directions in which it slides are pinned. That can leave one cell's modulus a fifth too high. The moduli are Voigt's averages, an upper bound. Neighbours are counted within 1.32 times the cation's usual distance to its three nearest anions, and their means are over the cations. The mean bond length averages each kind of bond's median. The formation energy is from the elements' crystals and molecules, whose runs had their own cutoff and k-meshes, with no correction. The electrons' responses are plain r²SCAN's. The spectrum is of independent electrons on a finer mesh, with the empty bands raised by HSE06's shift. Tauc's line is fitted where α is 30,000 to 200,000 per cm, and no gap is given where it ends well below the cells' lowest transitions. The index is at 633 nm, from ε∞ in a finite field, with that spectrum's dispersion.", "check_against_measurements": {"summary": "Against measurements on dense films and bulk glasses of oxides and oxynitrides, this method's mean error, and its root-mean-square error in a change, were: density 1% low and 5% (45 cases); Young's modulus 18% low and 21% (29 cases); index 1% high and 3% (34 cases); dielectric constant κ 3% low and 37% (76 cases); Tauc gap 13% low and 23% (31 cases, and 1 with no value). Over amorphous materials of all sorts, they were 1% high and 2% for 50 bond lengths, and 1% high and 13% for 53 coordination numbers. No formation energy or thermal conductivity was compared.", "properties": {"density": {"bar": "met", "least_change_taken_as_resolved": "12%"}, "Young's modulus": {"bar": "missed, with an error in a change of 21% (23% among films), against a bar of 11% and 64% for predicting no change", "least_change_taken_as_resolved": "26%"}, "refractive index": {"bar": "missed, with an error in a change of 4.1% among films, against a bar of 3.5% and 19% for predicting no change", "least_change_taken_as_resolved": "7%"}, "dielectric constant κ": {"bar": "missed, with an error in a change of 37% (45% among films), against a bar of 15% and 90% for predicting no change", "least_change_taken_as_resolved": "57%"}, "Tauc gap": {"bar": "missed, with an error in a change of 23%, against a bar of 9% and 39% for predicting no change", "least_change_taken_as_resolved": "26%"}, "mean bond length": {"bar": "missed, with an error in a change of 2.7% among films, against a bar of 2% and 22% for predicting no change", "least_change_taken_as_resolved": "4%"}, "mean coordination number": {"bar": "missed, with an error in a change of 13% (15% among films), against a bar of 10% and 69% for predicting no change", "least_change_taken_as_resolved": "17%"}}}, "known_limit": "In the comparison with measurements, five of nine films with much La or Zr had a calculated κ of 1.6 to 1.8 times the measured one, though two of LaLuO₃ had a third too little. So a rise in κ that comes from adding either may not be real.", "atoms_in_the_cell": {"Al": 6, "Hf": 16, "N": 8, "O": 55, "Zr": 13}, "density_g_per_cm3": 7.215, "youngs_modulus_gpa": 144.942, "mean_coordination": 6.0, "mean_bond_length_angstrom": 2.084, "formation_energy_ev_per_atom": -3.339, "static_dielectric_constant": 20.18, "refractive_index": 2.186, "tauc_gap_ev": 4.079, "bulk_modulus_gpa": 108.235, "shear_modulus_gpa": 56.759, "electronic_dielectric_constant": 4.592, "hse06_gap_between_levels_at_gamma_ev": 4.208, "failures": [], "structure_from_the_learned_potential": {"cubic_cell_side_angstrom": 10.621, "positions_angstrom": {"Al": [[9.491, 8.122, 9.141], [0.366, 0.254, 0.215], [4.148, 5.991, 10.064], [0.902, 3.532, 10.342], [9.548, 7.167, 3.918], [9.273, 5.546, 9.814]], "Hf": [[6.304, 4.865, 1.206], [6.554, 5.71, 8.427], [1.017, 8.443, 6.247], [8.622, 2.811, 0.115], [1.785, 2.007, 4.789], [4.465, 10.283, 3.974], [8.228, 9.671, 5.903], [3.603, 3.347, 7.786], [2.383, 8.503, 9.27], [1.41, 9.292, 3.107], [9.81, 0.946, 3.403], [8.951, 8.908, 1.458], [3.761, 7.699, 2.187], [9.111, 4.062, 3.745], [3.269, 3.87, 2.157], [9.268, 5.539, 6.713]], "N": [[3.255, 9.792, 2.443], [0.164, 1.885, 10.121], [0.972, 0.179, 4.382], [2.108, 7.922, 4.576], [10.602, 5.598, 3.416], [3.833, 1.628, 8.942], [5.548, 10.279, 0.854], [0.463, 6.402, 6.197]], "O": [[8.421, 6.084, 4.931], [4.47, 9.945, 6.062], [5.774, 7.546, 7.96], [2.469, 6.398, 9.619], [7.559, 4.418, 7.252], [10.012, 4.364, 0.334], [8.082, 2.294, 8.808], [2.668, 4.859, 6.502], [6.017, 0.956, 3.662], [2.862, 7.632, 7.324], [4.664, 4.928, 8.586], [5.035, 2.473, 6.591], [1.595, 9.939, 7.638], [3.686, 1.51, 4.399], [2.035, 2.189, 6.745], [7.415, 3.13, 4.845], [9.889, 6.981, 0.085], [1.946, 3.794, 8.931], [0.122, 2.69, 3.778], [5.525, 6.563, 2.212], [6.461, 10.347, 8.948], [5.335, 6.103, 5.469], [4.901, 8.255, 3.936], [9.804, 8.564, 5.15], [8.309, 0.742, 0.292], [5.982, 6.404, 10.266], [10.44, 8.004, 2.569], [8.083, 7.72, 2.881], [7.701, 4.704, 10.127], [8.843, 9.177, 7.737], [10.304, 4.925, 8.456], [7.146, 0.671, 6.861], [2.478, 3.814, 4.036], [1.841, 7.892, 1.214], [4.316, 4.739, 0.648], [1.683, 4.398, 1.029], [9.712, 3.775, 5.842], [0.012, 10.402, 1.833], [1.953, 10.347, 10.265], [8.788, 2.456, 2.289], [4.127, 9.563, 8.941], [4.074, 7.799, 0.127], [3.24, 2.038, 1.391], [6.821, 8.408, 5.463], [0.545, 7.747, 8.446], [8.837, 0.843, 5.094], [2.732, 5.998, 2.713], [10.015, 9.676, 9.981], [8.504, 6.644, 8.464], [9.919, 1.158, 7.502], [7.856, 8.552, 10.38], [6.636, 2.801, 0.858], [7.655, 5.04, 2.671], [5.178, 3.869, 2.985], [8.208, 10.312, 2.678]], "Zr": [[5.484, 2.722, 4.568], [3.767, 0.583, 0.205], [1.163, 1.158, 8.23], [1.785, 5.733, 4.65], [6.824, 0.931, 1.735], [4.685, 7.816, 6.241], [0.752, 6.22, 1.515], [8.414, 0.249, 8.925], [5.842, 8.684, 10.008], [5.073, 0.489, 7.675], [6.564, 6.786, 3.947], [8.326, 2.433, 6.668], [1.531, 5.727, 7.93]]}}, "structure_relaxed_by_dft": {"cubic_cell_side_angstrom": 10.614, "positions_angstrom": {"Al": [[9.478, 8.128, 9.127], [0.347, 0.258, 0.221], [4.146, 5.985, 10.048], [0.899, 3.541, 10.333], [9.535, 7.166, 3.905], [9.255, 5.557, 9.803]], "Hf": [[6.304, 4.865, 1.199], [6.546, 5.72, 8.402], [1.013, 8.443, 6.25], [8.626, 2.818, 0.111], [1.79, 2.004, 4.798], [4.494, 10.282, 3.954], [8.218, 9.674, 5.884], [3.605, 3.341, 7.789], [2.369, 8.493, 9.281], [1.404, 9.28, 3.102], [9.81, 0.938, 3.404], [8.952, 8.89, 1.443], [3.756, 7.685, 2.175], [9.102, 4.043, 3.742], [3.274, 3.877, 2.154], [9.265, 5.527, 6.707]], "N": [[3.253, 9.785, 2.425], [0.155, 1.899, 10.134], [0.959, 0.175, 4.385], [2.116, 7.908, 4.572], [10.59, 5.591, 3.414], [3.814, 1.615, 8.947], [5.553, 10.25, 0.896], [0.466, 6.401, 6.195]], "O": [[8.422, 6.09, 4.929], [4.472, 9.93, 6.047], [5.758, 7.564, 7.944], [2.453, 6.387, 9.635], [7.555, 4.413, 7.249], [10.012, 4.389, 0.335], [8.09, 2.296, 8.809], [2.674, 4.849, 6.502], [6.027, 0.981, 3.675], [2.851, 7.617, 7.331], [4.657, 4.935, 8.578], [5.032, 2.468, 6.605], [1.606, 9.923, 7.635], [3.689, 1.489, 4.407], [2.038, 2.189, 6.754], [7.405, 3.146, 4.841], [9.864, 6.995, 0.084], [1.949, 3.797, 8.933], [0.129, 2.686, 3.774], [5.521, 6.565, 2.199], [6.44, 10.374, 8.976], [5.349, 6.083, 5.477], [4.879, 8.239, 3.931], [9.792, 8.565, 5.125], [8.315, 0.745, 0.298], [5.987, 6.41, 10.246], [10.442, 7.986, 2.56], [8.08, 7.706, 2.856], [7.696, 4.7, 10.109], [8.841, 9.173, 7.715], [10.297, 4.927, 8.459], [7.149, 0.652, 6.868], [2.498, 3.802, 4.039], [1.836, 7.898, 1.197], [4.317, 4.738, 0.64], [1.68, 4.372, 1.037], [9.713, 3.764, 5.844], [0.004, 10.381, 1.831], [1.927, 10.353, 10.245], [8.789, 2.454, 2.288], [4.116, 9.564, 8.967], [4.068, 7.782, 0.116], [3.268, 2.027, 1.421], [6.819, 8.407, 5.425], [0.541, 7.748, 8.452], [8.833, 0.861, 5.096], [2.721, 5.988, 2.695], [10.005, 9.69, 9.954], [8.494, 6.647, 8.446], [9.922, 1.156, 7.506], [7.859, 8.564, 10.34], [6.635, 2.801, 0.861], [7.655, 5.034, 2.663], [5.183, 3.892, 2.981], [8.212, 10.297, 2.687]], "Zr": [[5.472, 2.749, 4.577], [3.755, 0.553, 0.238], [1.173, 1.146, 8.245], [1.784, 5.722, 4.652], [6.836, 0.938, 1.749], [4.659, 7.801, 6.217], [0.745, 6.203, 1.506], [8.401, 0.244, 8.916], [5.834, 8.677, 9.996], [5.058, 0.475, 7.677], [6.563, 6.781, 3.936], [8.325, 2.428, 6.671], [1.537, 5.725, 7.93]]}}, "run_times": ["melt and quench on the learned potential PET-MAD-S 1.6 (with VASP's single points, to correct its pressure), 6 runs (98 to 103 atoms): 7,295 to 9,709 s each on 4 vCPUs (AMD EPYC).", "r²SCAN+rVV10 relaxation in VASP, 6 runs (98 to 103 atoms): 316 to 847 s each on 16 vCPUs (AMD EPYC, Intel Xeon).", "r²SCAN response to a field in VASP, 4 runs (98 to 103 atoms): 1,015 to 2,527 s each on 16 vCPUs (AMD EPYC, Intel Xeon).", "r²SCAN+rVV10 force constants in VASP, 4 runs (98 to 103 atoms): 490 to 752 s each on 16 vCPUs (AMD EPYC, Intel Xeon).", "r²SCAN+rVV10 elastic constants in VASP, 6 runs (98 to 103 atoms): 912 to 1,348 s each on 16 vCPUs (AMD EPYC).", "HSE06 levels in VASP, 4 runs (98 to 103 atoms): 199 to 376 s each on 16 vCPUs (AMD EPYC, Intel Xeon).", "r²SCAN optical spectrum in VASP, 4 runs (98 to 103 atoms): 520 to 826 s each on 16 vCPUs (AMD EPYC)."]}